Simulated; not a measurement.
{"formula": "TiS2", "space_group": "P-3m1", "property": "infrared spectrum", "method": {"name": "r²SCAN+rVV10, from the harmonic vibrations at Γ and the Born charges, with the response to a field in r²SCAN", "program": "dft", "known_error": "In our tests of r²SCAN on 200 measured infrared and Raman lines of 41 crystals, half of the frequencies were within 1.6% and nine in ten within 7%, soft ones worst, but no intensity was compared with a measurement."}, "notes": ["By symmetry, the optical modes are A1g + Eg, seen in Raman spectra alone; and A2u + Eu, seen in infrared spectra alone.", "The lines are at their harmonic, transverse frequencies. Stability away from Γ wasn't calculated. Intensities are areas, averaged over directions and for a mole of the formula as it's written. A relative one has the largest as 100, and is null where symmetry forbids the line. Brackets give the direction of the field that is absorbed. Only the main shares of the kinetic energy are given. A line with no motion named may still stretch bonds."], "caution": "Some of these results are doubtful; see the notes after them.", "values": {"infrared_active_lines": 2, "strongest_line_cm-1": null}, "structure": {"cell": {"a": 3.411, "c": 5.74}, "sites": [["Ti", "1a", 0, 0, 0], ["S", "2d", "1/3", "2/3", 0.2448]], "relaxed_in": "r²SCAN+rVV10", "starting_structure": "a measured one from the Crystallography Open Database"}, "ground_state": {"method": "r²SCAN+rVV10", "program": "dft", "energy_above_hull_meV_per_atom": 0, "magnetic_order": "none"}, "notes_on_the_results": {"notes": ["In r²SCAN+rVV10 the gap is only 0.13 eV, under the 0.3 eV that we ask of an infrared spectrum. So the spectrum's numbers are only as calculated, and none but the number of lines counts as a value.", "The Born charges, as means over directions and each element's atoms, are 6.03 for Ti and −3.01 for S.", "The remaining notes are on the crystal's structure and ground state.", "In r²SCAN+rVV10, a gap as narrow as this crystal's is often half the real one, or less."]}, "run_times": {"this_property": ["r²SCAN+rVV10 finite-difference Γ-point phonons with their ground state (3 atoms, 847 k-points): 17 s on 16 vCPUs (Intel Xeon).", "r²SCAN DFPT permittivity and Born charges with their ground state (3 atoms, 847 k-points, 5,808-point k-mesh for the field's response in a reduced basis): 6.7 min on 4 vCPUs (Intel Xeon).", "Together these used 31 vCPU-minutes."]}}